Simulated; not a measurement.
{"series": "C2* → 2 C* on CsCl-type RuSi(110)", "what_changes": "the layer that covers the face", "about": "These values are gathered from the members' own records, and the series may have further members that aren't given here. A pair of members is compared in the methods that have both. The methods disagree on it if two put it in opposite orders, each by more than any stated margin, and it's otherwise too close to tell if one is within that margin. Signs are counted likewise. A percentage is null where the mean size is within the margin. Agreement between methods doesn't show that they're right.", "quantities": [{"quantity": "the top above the reactants, in eV", "methods_and_checks": ["Plane-wave PAW DFT. rev-vdW-DF2 made the structures and vibrations, from starts that learned potentials proposed, and r²SCAN+rVV10, optB88-vdW and RPBE are single points on those structures. optB88-vdW is close kin to rev-vdW-DF2, so their agreement shows little. RPBE has no dispersion, so it binds large fragments too weakly, to the slab and to each other. A star marks what is adsorbed. Energies are electronic, with no zero-point energy unless they say so. PET-MAD ran with D3 dispersion. A covered cell keeps its whole layer, and no barrier to getting through that is counted. Against 15 barriers of small molecules on Ru, Rh, Ir and NiAl, derived from measurements (three are those of functionals that match molecular beams, one of them RPBE), the mean absolute error was 0.41 eV (46% of the mean size) in rev-vdW-DF2, 0.50 (55%) in r²SCAN+rVV10, 0.35 (39%) in optB88-vdW and 0.16 (18%) in RPBE. On average rev-vdW-DF2 put the 7 from the gas 0.56 eV (77%) too low, the 5 splittings on the surface 0.29 eV (31%) too low and the 3 recombinations 0.28 eV (22%) too high. In rev-vdW-DF2, 29 differences between them of over 0.2 eV (0.87 on average) were 58% off, and 86% had the right sign. So rev-vdW-DF2 missed our pass mark (0.2 eV and 25%, with differences under 50% off and 85% right in sign). RPBE met it. Trends between faces are barely tested. No measured case had a halogen, a precursor or a large ligand, or was on Mo or a silicide. That check is of clean faces. Among spectators only two values were checked, water's binding among O on Ru and CO's barrier to burning among O on Rh (with 0.44 of a layer, against the measured 0.5), and the mean absolute error was 0.18 eV (20% of the mean size) in rev-vdW-DF2, 0.33 (37%) in r²SCAN+rVV10, 0.18 (21%) in optB88-vdW and 0.27 (30%) in RPBE. These are too few for a pass."], "members": [{"member": "none", "note": "On the lowest proposed path DFT couldn't converge this step's saddle, so the barrier is only an estimate, which may be too high or too low.", "r²SCAN+rVV10": 1.29, "optB88-vdW": 1.34, "RPBE": 1.57}, {"member": "Si*, 12 in the cell, or 12.3 a nm²", "note": "Its own record lists doubts.", "rev-vdW-DF2": 1.44, "r²SCAN+rVV10": 1.54, "optB88-vdW": 1.29, "RPBE": 1.63}]}]}